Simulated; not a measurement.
{"formula": "Ca2CuO2Br", "space_group": "R-3m", "property": "relaxed structure and formation energy", "method": {"name": "r²SCAN", "program": "dft", "known_error": "On oxides and halides in our tests, it missed measured formation enthalpies by 0.07 eV per atom and volumes by 1% on average. Its competing phases and elements may have used any of our builds. Put on one zero, their energies agreed within 0.13 meV per atom in nine of ten, but about one magnetic run in fifty ended in another state."}, "notes": ["A learned potential took the relaxation's first steps, and DFT finished it. No distortion of lower symmetry was looked for, except any that an order of spins or orbitals brings, so the crystal may be unstable against one.", "The hull is built from a list of measured and predicted phases of these elements, in the same method. Most of those were relaxed by a learned potential and then loosely by DFT, which in a few left the potential's cell as it was.", "In our tests the cohesive energies of 22 transition metals missed by 0.4 eV per atom on average, and a compound carries its elements' errors in proportion.", "The formation energy is relative to fcc Ca, fcc Cu, O₂ molecules and solid Br₂.", "Our list of phases has no other structure of this formula, so none was compared.", "r²SCAN binds monovalent Cu in oxides too weakly against divalent Cu and the metal, by about 0.1 eV for each Cu atom in our test against measurement. So it makes Cu₂O unstable against CuO and Cu, though the real one is stable.", "r²SCAN puts Cu's and Ag's filled d levels too high, so such a compound's gap is typically 0.8 to 1.5 eV too narrow, and can close."], "values": {"formation_energy_eV_per_atom": -2.319, "energy_above_hull_meV_per_atom": 18, "cohesive_energy_eV_per_atom": 4.83, "band_gap_eV": 3.11, "gap_is_direct": true, "least_direct_gap_eV": 3.11, "density_g_per_cm3": 3.73, "volume_Å3_per_atom": 18.99, "magnetic_order": "none", "dimensions_of_bonding": 3, "is_polar": false, "nearest_neighbours_Å": {"Cu–O": 1.8, "Ca–O": 2.26, "Ca–Br": 3.1}, "neighbours": {"Ca": "3 O at 2.26 Å and 3 Br at 3.10 Å [CaO₃Br₃ octahedron, angles 75 to 113°]", "Cu": "2 O at 1.80 Å (180° apart)", "O": "1 Cu at 1.80 Å and 3 Ca at 2.26 Å", "Br": "6 Ca at 3.10 Å"}, "shortest_distances_of_other_pairs_Å": {"Ca–Cu": 3.25, "Ca–Ca": 3.77, "Cu–Cu": 3.77}, "lowest_mixture_of_other_formulas": [{"formula": "Ca2CuO2Br2", "space_group": "I4/mmm", "share_of_atoms": 0.583, "formation_energy_eV_per_atom": -2.166, "structure_is_from": "the Materials Project"}, {"formula": "CaO", "space_group": "Fm-3m", "share_of_atoms": 0.333, "formation_energy_eV_per_atom": -3.219, "structure_is_from": "the Materials Project"}, {"formula": "Cu", "share_of_atoms": 0.083}], "energy_above_that_mixture_meV_per_atom": 18}, "structure": {"cell": {"a": 3.772, "c": 27.732}, "sites": [["Ca", "6c", 0, 0, 0.2463], ["Cu", "3a", 0, 0, 0], ["O", "6c", 0, 0, 0.065], ["Br", "3b", 0, 0, 0.5]], "relaxed_in": "r²SCAN", "before_relaxation": {"source": "a calculated one, made by putting other elements into a structure from the Materials Project or the Crystallography Open Database and relaxing it with the learned potential PET-OMat", "space_group": "R-3m", "cell": {"a": 3.8, "c": 28.097}, "sites": [["Ca", "6c", 0, 0, 0.2464], ["Cu", "3a", 0, 0, 0], ["O", "6c", 0, 0, 0.065], ["Br", "3b", 0, 0, 0.5]]}}, "notes_on_the_results": {"notes": ["Through its 3 O and 3 Br, Ca shares edges with 9 Ca, and corners with 3 Ca (Ca–Br–Ca 180°). That count leaves out Cu.", "The relaxed crystal is itself among the listed phases, one from OQMD.", "No moments survive from a start with parallel spins.", "The band gap is direct, at the zone-boundary point k = (0.5, 0, 0.5). Here k is in the reciprocal axes of the conventional cell."]}, "run_times": {"relaxation_and_ground_state": ["The learned potential PET-MAD, first guess at the structure, which DFT may not use (6 atoms): 20 s on 4 vCPUs (AMD EPYC).", "r²SCAN single point, 2 runs (6 atoms): 6 s (100 k-points, spin-polarised) and 16 s (432 k-points) on 4 vCPUs (Intel Xeon).", "r²SCAN relaxation (6 atoms, 100 k-points, 5 steps): 8 s on 4 vCPUs (Intel Xeon 6975P-C).", "r²SCAN single point with band energies, 2 runs (6 atoms, 100 k-points): 3 s (bands at 30 k-points) and 7 s (bands at 81 k-points) on 4 vCPUs (AMD EPYC).", "Together these used 4.0 vCPU-minutes."]}}